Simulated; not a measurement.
{"formula": "C12H18F12FeN6Sb2", "space_group": "R-3", "property": "Bader charges", "method": {"name": "r²SCAN+rVV10, with Bader's analysis of the density", "program": "our DFT code", "known_error": "In our tests on over 100 crystals, our DFT code's and VASP's mean charges of an element differed by 0.01 e in the median, and by about 0.3 e at most, in perchlorates, where our DFT code's match a calculation with all the electrons."}, "notes": ["Sites are numbered by element in the order of the structure's list, and are given only where an element's atoms differ by 0.05 e or more.", "A Bader charge is not an oxidation state: in a salt it's usually smaller, and in an alloy it also counts how the atoms share the space.", "Our own script averages the atoms' charges, and gives any maximum of the density on a bond between two like atoms of a non-metal or metalloid to those atoms.", "The values leave out spin–orbit coupling.", "The remaining notes are on the crystal's structure and ground state.", "In a crystal of molecules, the gap in r²SCAN+rVV10 was typically 35 to 45% narrower than by G₀W₀ in our tests."], "caution": "The crystal's structure or ground state is in some doubt; see the notes after the results.", "values": {"mean_charges_e": {"Fe": 1.46, "Sb": 3.39, "C": 0.52, "N": -1.36, "H": 0.13, "F": -0.73}, "charges_of_unlike_sites_e": {"C1": 0.98, "C2": 0.06}, "mean_basin_volumes_Å3": {"Fe": 7.5, "Sb": 8.2, "C": 10.2, "N": 18.5, "H": 5.5, "F": 17.0}}, "structure": {"cell": {"a": 10.726, "c": 17.559}, "sites": [["Fe", "3a", 0, 0, 0], ["Sb", "6c", 0, 0, 0.3333], ["C", "18f", 0.005, 0.2387, 0.9032], ["C", "18f", 0.0093, 0.353, 0.8584], ["N", "18f", 0.0023, 0.1469, 0.9383], ["H", "18f", -0.0112, 0.6619, 0.5348], ["H", "18f", 0.0038, 0.22, 0.1994], ["H", "18f", 0.0405, 0.7829, 0.4565], ["F", "18f", -0.0047, 0.1419, 0.3953], ["F", "18f", -0.0003, 0.1437, 0.7295]], "relaxed_in": "r²SCAN+rVV10", "starting_structure": "a measured one from the Crystallography Open Database"}, "ground_state": {"method": "r²SCAN+rVV10", "program": "our DFT code", "energy_above_hull_meV_per_atom": 231, "magnetic_order": "none"}, "notes_on_the_results": {"notes": ["The basins leave out 4% of the cell, where the density is under 0.001 electrons per bohr³.", "The remaining notes are on the crystal's structure and ground state.", "Its volume ends 9% smaller than in the measured structure from which it began. The calculation leaves out thermal and zero-point expansion.", "An atom of Fe has a shortest bond of 1.90 Å, against 2.15 in the starting structure. So it may have ended in a lower spin state than the real crystal's, and then the structure, moments and gap aren't the real one's."]}, "run_times": {"this_property": ["Our DFT code, r²SCAN+rVV10 single point with Bader charges (51 atoms, 81 k-points): 26 s on 16 vCPUs (Intel Xeon)."]}}